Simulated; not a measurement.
{"formula": "HfB2", "space_group": "P6/mmm", "property": "the bulk modulus, at the volume where the RPA's energy is least", "method": {"name": "the RPA on the bulk modulus, starting from the crystal as relaxed in r²SCAN", "program": "VASP 6.6.1; our DFT code", "by_quantity": ["bulk modulus: RPA"], "in_general": "Exact exchange plus correlation in the random-phase approximation (RPA), on r²SCAN's orbitals, at five volumes, without vibrations. The ground state's own method gives the curve's shape. Against measurements listed by Goldzak et al. (2022) and Levämäki et al. (2014), it missed on average by 2% for seven simple insulators, 4% for ten nonmagnetic transition metals and 7% for five soft metals. r²SCAN missed by 3, 8 and 6%. VASP gives the exchange and correlation energies, or our DFT code for a soft metal, and in a check the other repeats them. Our own scripts choose the cells, combine and extrapolate the runs, and fit the curve.", "caveats": ["VASP freezes the 4f shell of Hf, which can tilt the RPA's energy with the volume. In our tests at two volumes 15% apart, VASP favoured the smaller more than a second program, our DFT code, did, by 25 meV per atom in HfO₂, 11 in KTaO₃ and 15 in WO₃.", "The error allows for that.", "The error is judged from the energies' scatter and their changes with the settings, and from the error of the volume, on which a modulus depends steeply. It leaves out the RPA's own error."]}, "notes": ["VASP freezes the 4f shell of Hf, which can tilt the RPA's energy with the volume. In our tests at two volumes 15% apart, VASP favoured the smaller more than a second program, our DFT code, did, by 25 meV per atom in HfO₂, 11 in KTaO₃ and 15 in WO₃. The error allows for that.", "The error is judged from the energies' scatter and their changes with the settings, and from the error of the volume, on which a modulus depends steeply. It leaves out the RPA's own error. The calculations went as far as 150 k-points."], "values": {"bulk_modulus_by_the_RPA_in_GPa": 262}, "structure": {"cell": {"a": 3.136, "c": 3.479}, "sites": [["Hf", "1a", 0, 0, 0], ["B", "2d", "1/3", "2/3", 0.5]], "relaxed_in": "r²SCAN", "starting_structure": "a measured one from the Crystallography Open Database"}, "notes_on_the_results": {"notes": ["VASP calculated the energy by the RPA, with exact exchange, on r²SCAN's orbitals, at 8.09, 8.94, 9.88, 10.92 and 12.07 Å³ per atom. The cell's shape changes as it does under a slight pressure in r²SCAN.", "Bulk modulus by the RPA: 262 ± 19 GPa, at zero pressure and without vibrations. That is at 9.83 Å³ per atom, where its energy is least.", "From the same cells r²SCAN gives 255 GPa, at its own 9.88 Å³ per atom. The two methods' own moduli differ by no more than the error, so this doesn't settle which is the larger.", "At those volumes the RPA's energy lies 344, 75, 0, 83 and 295 meV per atom above the lowest of them, and r²SCAN's figures are 357, 84, 0, 74 and 277.", "r²SCAN's curve is scaled and tilted to fit the RPA's energies, which scatter about it by 1.4 meV per atom. The symmetry is kept, so nothing here tests whether the crystal is stable."], "on_the_method": {"uncertainty_of_the_calculation": {"bulk modulus": "18 GPa"}}}, "run_times": {"this_calculation": ["Our DFT code, r²SCAN relaxation in a fixed cell, 5 runs (3 atoms, 8,379 k-points, 1 step): 6 to 17 s each on 4 vCPUs, summing to 64 s.", "Our DFT code, r²SCAN relaxation in a fixed cell, 2 runs (3 atoms, 8,379 k-points, 1 step): 4 to 5 s each on 16 vCPUs (AMD EPYC)."]}}